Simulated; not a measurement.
{"formula": "Na6OSI2", "space_group": "Fm-3m", "property": "Bader charges", "method": {"name": "r²SCAN, with Bader's analysis of the density", "program": "our DFT code", "known_error": "In our tests on over 100 crystals, our DFT code's and VASP's mean charges of an element differed by 0.01 e in the median, and by about 0.3 e at most, in perchlorates, where our DFT code's match a calculation with all the electrons."}, "notes": ["A Bader charge is not an oxidation state: in a salt it's usually smaller, and in an alloy it also counts how the atoms share the space.", "Our own script averages the atoms' charges, and gives any maximum of the density on a bond between two like atoms of a non-metal or metalloid to those atoms.", "The values leave out spin–orbit coupling.", "The remaining notes are on the crystal's structure and ground state.", "The gap in r²SCAN is typically 20 to 30% too narrow, by our tests."], "structure": {"cell": {"a": 9.909}, "sites": [["Na", "24e", 0.2309, 0, 0], ["O", "4a", 0, 0, 0], ["S", "4b", 0.5, 0.5, 0.5], ["I", "8c", 0.25, 0.25, 0.25]], "relaxed_in": "r²SCAN", "starting_structure": "a calculated one from the Open Quantum Materials Database"}, "values": {"mean_charges_e": {"Na": 0.85, "O": -1.63, "S": -1.61, "I": -0.92}, "mean_basin_volumes_Å3": {"Na": 10.2, "O": 23.8, "S": 40.5, "I": 58.8}}, "ground_state": {"method": "r²SCAN", "program": "our DFT code", "energy_above_hull_meV_per_atom": 25, "magnetic_order": "none"}, "run_times": {"this_property": ["Our DFT code, r²SCAN single point with Bader charges (10 atoms, 6×6×6 k-mesh): 14 s on 4 vCPUs (Intel Xeon)."]}}